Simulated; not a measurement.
{"material": "amorphous Ta₃₇Hf₃₆Sc₂₇ oxide", "nominal_atomic_percent": {"Hf": 11.8, "O": 67.21, "Sc": 8.85, "Ta": 12.13}, "how_its_cells_were_made": "The learned potential PET-MAD-S 1.6 cooled 6 melts of about 102 atoms (starting temperature 4400 to 4500 K) at 96 to 99 K/ps, with its pressure corrected to DFT's, to 45% of their starting temperature, and then to 300 K in a few ps. VASP, in r²SCAN+rVV10 without spin, then relaxed each glass's atoms and volume at 0 K. Springs kept the hot anions from pairing. So fast a quench leaves more disorder than a real glass has, and the composition may really crystallise or unmix.", "cell": "Number 5 of 6. One cell's values scatter about the glass's.", "atoms_in_the_cell": {"Hf": 12, "O": 65, "Sc": 9, "Ta": 11}, "structure": {"method": "A learned potential's quench, last relaxed in r²SCAN+rVV10 by our DFT code.", "cubic_cell_side_angstrom": 10.834, "positions_angstrom": {"Hf": [[2.76, 7.31, 3.49], [7.75, 9.37, 2.36], [8.58, 7.03, 0.3], [0.04, 9.05, 1.72], [0.74, 6.56, 5.9], [4.49, 2.69, 5.15], [0.49, 2.76, 0.74], [9.87, 3.73, 3.5], [0.84, 6.01, 0.99], [6.44, 10.35, 5.46], [1.32, 3.3, 5.71], [3.06, 9.38, 6.9]], "O": [[6.83, 6.79, 5.17], [5.15, 4.41, 6.04], [8.25, 2.83, 8.44], [0.87, 7.23, 4.03], [10.76, 4.45, 1.88], [7.34, 7.38, 1.92], [1.0, 4.45, 10.47], [0.8, 6.51, 7.99], [4.39, 7.42, 1.88], [10.43, 6.95, 10.21], [4.46, 4.64, 0.85], [2.39, 5.51, 2.31], [9.62, 7.38, 6.03], [3.52, 1.29, 3.83], [4.67, 7.99, 7.24], [2.8, 3.72, 4.24], [1.12, 10.62, 2.51], [2.54, 0.27, 8.01], [5.35, 1.28, 1.68], [3.67, 9.88, 0.4], [8.57, 5.3, 3.59], [6.51, 9.76, 0.81], [10.72, 4.82, 5.12], [7.91, 8.1, 9.49], [0.13, 9.06, 7.77], [2.62, 8.8, 8.94], [3.87, 5.57, 8.47], [1.85, 7.95, 1.63], [2.11, 5.03, 6.52], [9.59, 9.61, 3.2], [9.05, 9.28, 0.68], [6.02, 3.65, 9.42], [2.53, 7.6, 5.94], [8.16, 4.58, 6.41], [5.06, 7.51, 10.1], [7.02, 1.23, 10.36], [4.61, 10.42, 6.26], [3.48, 9.2, 3.62], [8.52, 10.75, 5.49], [2.26, 6.73, 10.34], [0.08, 2.21, 4.58], [10.11, 7.12, 1.75], [5.38, 2.17, 7.17], [7.72, 0.52, 2.68], [2.88, 2.16, 6.3], [10.16, 2.01, 2.18], [7.36, 3.14, 1.41], [6.41, 9.11, 3.91], [1.75, 10.28, 5.53], [4.01, 1.14, 9.89], [0.64, 1.37, 9.98], [2.82, 3.17, 8.75], [9.2, 0.14, 8.48], [4.29, 6.36, 4.32], [6.04, 1.37, 4.66], [7.87, 5.21, 10.61], [5.21, 3.45, 3.27], [2.39, 2.68, 1.49], [8.26, 2.62, 3.96], [5.95, 9.89, 9.21], [9.55, 2.84, 10.43], [6.41, 6.15, 8.22], [0.72, 9.44, 10.61], [7.21, 9.05, 6.99], [0.17, 2.67, 7.42]], "Sc": [[2.16, 10.76, 9.95], [5.16, 5.4, 9.91], [9.54, 0.79, 3.77], [4.06, 6.08, 6.45], [7.92, 10.11, 9.96], [9.2, 9.42, 6.79], [5.91, 7.12, 3.41], [6.56, 3.98, 7.43], [2.02, 5.02, 8.77]], "Ta": [[7.64, 3.3, 10.38], [3.73, 1.8, 8.05], [5.41, 0.32, 0.11], [6.71, 2.15, 2.91], [2.43, 10.69, 3.86], [0.81, 8.04, 9.14], [8.44, 5.98, 5.31], [3.55, 8.0, 0.35], [3.49, 3.93, 2.3], [6.17, 8.05, 8.39], [9.95, 1.89, 8.7]]}}, "density": {"method": "The volume that VASP's r²SCAN+rVV10 gave after the learned potential's quench.", "known_error": "It was 4% from the measured density (root mean square) in 45 oxide glasses and dense films.", "g_per_cm3": 7.28}, "thermal_conductivity": {"method": "Calculated by the harmonic theory of Allen and Feldman, in r²SCAN+rVV10 without spin, by our plane-wave PAW DFT code. That relaxed the cell's atoms again at its volume, to 0.003 eV/Å, and found its force constants by perturbation theory, at 500 eV and Γ. They were interpolated to 4×4×4 wavevectors, with the long-ranged forces of the Born charges. A mode's diffusivity sums its couplings to the others by the heat flux, and we gave that sum's delta function a Gaussian's standard deviation of 1.1 meV, which is four spacings of the lower half of the modes. The modes have Bose–Einstein statistics, and the structure is frozen at every temperature. Anharmonicity, the long free paths of sound waves, any electrons' heat and a film's interfaces are left out.", "known_error": "It usually reads low, and it failed its check on films. For about 55 bulk oxide glasses at room temperature, it gave a median 0.8 of the measured value, and 0.65 to 1.1 for eight in ten. About a quarter of those were measured as diffusivities, which we multiplied by our own heat capacities. For 19 oxide and nitride films the median was 0.8 too, but that range was 0.5 to 1.6, and it predicted the changes between one laboratory's films no better than assuming none. In–Zn and In–Ga–Zn oxides read 0.45 to 0.75, and no oxide of Hf or Zr could be checked. Other temperatures are nearly unchecked, and the cold values can be much lower still, as Si₃N₄'s was at 100 K.", "at_300_k_w_per_m_k": 0.748, "along_x_y_and_z_at_300_k_w_per_m_k": [0.748, 0.737, 0.758], "by_temperature_w_per_m_k": {"100 K": 0.361, "150 K": 0.502, "200 K": 0.609, "250 K": 0.689, "300 K": 0.748, "400 K": 0.823, "500 K": 0.866, "600 K": 0.893}}, "dielectric_response": {"method": "Perturbation theory in r²SCAN+rVV10 by our DFT code, on a shifted 2×2×2 mesh, with the ions' part from the harmonic modes at Γ. One soft mode can dominate that part in a cell.", "known_error": "These weren't themselves checked against measurements. In 356 oxide cells both constants were a median 2% above those of a method in VASP, whose static constant erred by about 25% against measured oxides. That one was 1.6 to 1.8 times too high for five of nine films with much La or Zr, and only 0.4 to 0.6 of the four highest measured constants, those of Nb₂O₅, SrTa₂O₆, LaLuO₃ and a bismuth borate.", "electronic_dielectric_constant": 4.2, "static_dielectric_constant": 17.3, "mean_born_charges_e": {"Hf": 5.03, "O": -2.44, "Sc": 3.96, "Ta": 5.7}}, "run_times": ["r²SCAN+rVV10 relaxation, perturbation theory with a field and Allen–Feldman sums in our DFT code (97 atoms): 693 s on 16 vCPUs (AMD EPYC)."]}